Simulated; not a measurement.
{"formula": "RbPaWO6", "space_group": "Imma", "property": "refractive index and optical absorption", "method": {"name": "r²SCAN by independent particles, moved to HSE06's gap, without excitons, local fields, phonons or spin–orbit coupling", "program": "dft", "known_error": "In our tests on 54 crystals with direct gaps over 1.2 eV, it missed the refractive index measured below the gap by 3% on average, while Abbe numbers were about a quarter too high, and absorption near the edge was often only half the measured."}, "notes": ["If p, d or f levels of Pa and W form a band edge, spin–orbit coupling mixes them, which can brighten a weak or forbidden transition, though not one that parity forbids, and can shrink the spread between polarisations. r²SCAN misplaces the f levels of Pa, so the transitions from or to them are unreliable.", "The onsets share the error of HSE06's gap. In our three tests on gaps that end in an empty f level, HSE06 without spin–orbit coupling lay 0 to 1.1 eV above the measured optical gap.", "Coordinates of k are in the reciprocal axes of the conventional cell.", "The remaining notes are on the crystal's structure and ground state.", "Few compounds of Pa have been made, so a missing competing phase is likelier than usual.", "Where empty 5f levels set the gap, that in r²SCAN can be far narrower than a hybrid functional's, and we haven't tested it against measurement.", "With spin–orbit coupling a gap in r²SCAN is usually too narrow, so it needn't be nearer the real one than the gap without."], "caution": "Some of these results are doubtful; see the notes after them.", "structure": {"cell": {"a": 7.458, "b": 7.901, "c": 10.772}, "sites": [["Rb", "4e", 0, 0.25, 0.5952], ["Pa", "4a", 0, 0, 0], ["W", "4c", 0.25, 0.25, 0.25], ["O", "4e", 0, 0.25, 0.2905], ["O", "4e", 0, 0.25, 0.9228], ["O", "16j", 0.2115, 0.079, 0.128]], "relaxed_in": "r²SCAN", "starting_structure": "a calculated one from the Alexandria database"}, "values": {"refractive_index_at_long_wavelengths": 2.02, "electronic_permittivity": 4.08, "refractive_index_at_589_nm": 2.09, "refractive_index_at_589_nm_by_polarisation": {"along a": 2.08, "along b": 2.1, "along c": 2.1}, "birefringence_at_long_wavelengths": 0.025, "birefringence_at_589_nm": 0.022, "abbe_number": 19, "onset_of_direct_absorption_at_1_per_μm_eV": 3.98, "onset_above_band_gap_eV": 0.61, "onset_of_direct_absorption_at_10_per_μm_eV": 4.31, "direct_absorption_at_589_nm_per_μm": 0, "efficiency_of_an_ideal_solar_cell_0.5_μm_thick_by_direct_absorption_percent": 0.4}, "ground_state": {"method": "r²SCAN", "program": "dft", "energy_above_hull_meV_per_atom": 60, "magnetic_order": "none"}, "notes_on_the_results": {"notes": ["Every transition is moved up by 1.01 eV, which makes the least direct gap 3.37 eV, as in HSE06. That is also its band gap.", "The transition across r²SCAN's least direct gap, at the zone-boundary point k = (0, 0, 1), is forbidden or nearly so: its Kane energy 2|p|²/m is under 0.01 eV. The first transition at that point whose mean Kane energy is 1 eV or more lies 0.93 eV higher.", "Direct absorption that is under 1 per μm, but can still matter in a thick piece, begins at the least direct gap of 3.37 eV.", "Some polarisation reaches 1 per μm at 3.85 eV, and at 4.10 eV all of them do, a spread of 0.25 eV. By axis, it is first reached at 4.00 eV along a, 4.10 eV along b and 3.85 eV along c.", "Up to 10 eV, the mean ε₂, smoothed by 0.1 eV, has a peak of 7.7 at 5.3 eV.", "Spin–orbit coupling, which is left out, narrows the least direct gap by 0.26 eV, and may move the onsets by as much."]}, "run_times": {"this_property": ["HSE06 single point with band energies (18 atoms, 3×3×3 k-mesh, bands at 7 k-points): 2.6 min on 16 vCPUs (Intel Xeon).", "r²SCAN single point with independent-particle optics (18 atoms, 72 k-points, 36-point k-mesh for the optics, 170 bands, k·p interpolation between the k-points): 1.8 min on 4 vCPUs (Intel Xeon).", "r²SCAN single point with independent-particle optics (18 atoms, 72 k-points, 1 k-point for the optics, 62 empty bands): 34 s on 4 vCPUs (Intel Xeon).", "Together these used 51 vCPU-minutes."]}}